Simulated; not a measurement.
{"formula": "MnCu5Au6", "space_group": "P2/m", "property": "magnetic ground state among collinear orders", "method": {"name": "r²SCAN", "program": "dft", "known_error": "On metals of V to Ni other than oxides and halides in our tests, it told rightly whether a magnet has a net moment or is an antiferromagnet in 82 of 96, made strong magnets' net moments 14% too large on average, and gave moments to 13 of 22 that have no magnetic order. Its competing phases and elements may have used any of our builds. Put on one zero, their energies agreed within 0.13 meV per atom in nine of ten, but about one magnetic run in fifty ended in another state."}, "notes": ["The moments are spins alone, and a site's is that within a sphere whose radius is about 0.4 of its atom's shortest bond.", "The values with spin–orbit coupling rest on a further run, with no atom moved and the spins started along c. All the others leave it out.", "Plain r²SCAN's moments in the antiferromagnetic metals that we tested were about right where the measured ones are large, but 1 to 2 μB too high where those are about 2 μB or less. Plain r²SCAN also gives moments, small or large, to many metals that have no magnetic order."], "caution": "Some of these results are doubtful; see the notes after them.", "structure": {"cell": {"a": 4.582, "b": 5.809, "c": 6.742, "beta": 96.74}, "sites": [["Mn", "1a", 0, 0, 0], ["Cu", "1b", 0, 0.5, 0], ["Cu", "2m", 0.3309, 0, 0.6678], ["Cu", "2n", 0.3286, 0.5, 0.6717], ["Au", "2j", 0.5, 0.2529, 0], ["Au", "4o", 0.1729, 0.2521, 0.338]], "relaxed_in": "r²SCAN", "starting_structure": "a calculated one from the Alexandria database"}, "values": {"magnetic_order": "antiferromagnetic", "kind_of_order_is_decided_in_this_method": true, "net_moment_μB_per_formula_unit": 0.0, "site_moments_μB": {"Mn": [4.18, -4.18]}, "with_spin_orbit": {"sizes_of_spin_moments_μB": {"Mn": 4.18}}, "without_it_on_the_same_k_points": {"sizes_of_spin_moments_μB": {"Mn": 4.19}}, "list_of_orders": [{"order": "the ground state's order (spins opposed in all of the Mn–Mn pairs at 4.62 Å, all at 5.71 Å and all at 6.79 Å)", "energy_meV_per_magnetic_atom": -27}, {"order": "spins opposed in none of the Mn–Mn pairs at 4.62 Å, all at 5.71 Å and none at 6.79 Å", "energy_meV_per_magnetic_atom": -19.3}, {"order": "spins opposed in all of the Mn–Mn pairs at 4.62 Å, all at 5.71 Å and none at 6.79 Å", "energy_meV_per_magnetic_atom": -18.6}, {"order": "spins opposed in none of the Mn–Mn pairs at 4.62 Å, none at 5.71 Å and all at 6.79 Å", "energy_meV_per_magnetic_atom": -12.1}, {"order": "parallel spins", "energy_meV_per_magnetic_atom": 0}]}, "ground_state": {"method": "r²SCAN", "program": "dft", "energy_above_hull_meV_per_atom": 19}, "notes_on_the_results": {"notes": ["By their coarse meshes of k-points, the list's energies can be several meV off.", "Spins are opposed in all of the Mn–Mn pairs at 4.58 Å and in all at 5.81 Å. The spins form alternating (1 1 −1) layers, 3.3 Å apart.", "This is the lowest state found from eight collinear starts. The list's distances and energies, per Mn, are from rougher runs with fewer k-points, on the structure to which parallel spins first relaxed. With the two compared states relaxed and with the full k-points, this state lies 14.1 meV per Mn below parallel spins. The list leaves out further states, from +4.4 up."]}}